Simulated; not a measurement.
{"formula": "Zr6CN", "space_group": "P-31c", "property": "optical response and colour of a metal", "method": {"name": "r²SCAN", "program": "dft", "known_error": "In our tests on 21 metals, its reflectance near 633 nm missed the measured one by 4 percentage points in the median, but by 19 to 28 in copper, TiN and AuAl₂, and in an earlier test by 38 in VN."}, "notes": ["The spectrum is that of independent particles, without local fields or spin–orbit coupling. The free electrons' damping isn't calculated, but taken as 0.1 eV. The transitions between bands are smeared by 0.1 eV, and their lifetimes, which would smooth peaks and dips, are left out.", "A reflectance is a flat surface's at normal incidence, and the colour is that of its mirror reflection in daylight. They and ε are means over polarisations. The film is free-standing and has that mean ε, and the sunlight is AM1.5G. The sphere is far smaller than the wavelength, and a value for a range is a mean over photon energy. The dip is the lowest clear local minimum from 390 to 750 nm, and its place is only rough.", "The lowest plasmon is taken as the first energy at which ε₁ rises through zero with an ε₂ under 2, or under 5 if that zero is sharp. The strongest peak of energy loss can lie far higher. Over 8 eV ε₁ often grazes zero, so the plasmon can be many eV wide, and another zero could have counted. Its energy hasn't been tested against measurement."], "structure": {"cell": {"a": 5.715, "c": 10.59}, "sites": [["Zr", "12i", 0.0152, 0.3325, 0.1236], ["C", "2c", "1/3", "2/3", 0.25], ["N", "2b", 0, 0, 0]], "relaxed_in": "r²SCAN", "starting_structure": "a calculated one from the Alexandria database"}, "values": {"unscreened_plasma_energy_of_free_electrons_eV": 2.38, "polarisation_of_plasmon_and_onset": "none, as they are those of the mean ε", "lowest_plasmon_eV": 16.87, "interband_onset_eV": null, "reflectance_percent": {"450 nm": 47, "550 nm": 55, "633 nm": 53, "650 nm": 52}, "permittivity_at_633_nm": {"ε1": 2.8, "ε2": 21}, "dip_in_reflectance": {"wavelength_nm": 740, "reflectance_percent": 51}, "interband_ε2": {"0.5 eV": 59, "0.75 eV": 45, "1 eV": 30, "1.25 eV": 25, "1.5 eV": 21, "2 eV": 21, "3 eV": 11, "5 eV": 8.4}, "colour_CIELAB": {"L*": 78, "a*": -3, "b*": 7, "C*": 8}, "sunlight_absorbed_by_an_opaque_piece_percent": 46, "daylight_through_a_10_nm_film_percent": 24, "width_of_hyperbolic_range_eV": 0.0, "absorption_of_a_small_sphere_in_water_um2_per_um3": {"400 to 700 nm": 17, "700 to 1350 nm": 5.7}, "mean_interband_ε2_from_800_to_2500_nm": 34}, "ground_state": {"method": "r²SCAN", "program": "dft", "energy_above_hull_meV_per_atom": 67, "magnetic_order": "none"}, "notes_on_the_results": {"notes": ["The free electrons' plasma energy is 2.38 eV (2.3 across c and 2.5 along c). The mean ε₁ first rises through zero at 0.40 eV, but with an ε₂ of 67 that is too damped to count as a plasmon. The lowest zero that is sharp, or has little loss, is the plasmon at 16.87 eV.", "The mean ε₂ of the transitions between bands is already over 1 at 0.3 eV, the lowest energy that is looked at, so no onset is given. A clear window, in which it stays under 1 just above the plasmon, is looked for only where the plasmon lies under 5 eV.", "At 633 nm, depending on the polarisation, it reflects 54% across c and 51% along c, a contrast of 3 points.", "The absorption of a small sphere of it in water has no strong, clear peak between 0.5 and 5 eV, but rises to 48 μm² per μm³ by 5 eV. The sphere's plasmon needs ε₁ near −3.5 and a small ε₂.", "From 4.50 eV to 5.72 eV, ε₁ is negative for one polarisation and positive for another, and that is the widest of several such stretches. But to count as hyperbolic it has to be larger in size than ε₂ in both, and no such range is 0.05 eV wide. Within that stretch it comes nearest at 5.22 eV, where ε is 1.4 + 8.3i across c and −1.4 + 8.6i along c."]}, "run_times": {"this_property": ["r²SCAN single point with independent-particle optics (16 atoms, 256 k-points, 147 empty bands): 54 min on 4 vCPUs (AMD EPYC)."]}}